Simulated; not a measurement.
{"formula": "In5Ge", "space_group": "Cmmm", "property": "relaxed structure and formation energy", "method": {"name": "r²SCAN", "program": "dft", "known_error": "On alloys and other crystals with few anions or none in our tests, it missed measured formation enthalpies by 0.05 eV per atom and volumes by 1.5% on average. Its competing phases and elements may have used one too. Put on one zero, their energies agreed within 0.13 meV per atom in nine of ten, but about one magnetic run in fifty ended in another state."}, "notes": ["A learned potential took the relaxation's first steps, and DFT finished it. No distortion of lower symmetry was looked for, except any that an order of spins or orbitals brings, so the crystal may be unstable against one.", "The hull is built from a list of measured and predicted phases of these elements, in the same method. Most of those were relaxed by a learned potential and then loosely by DFT, which in a few left the potential's cell as it was.", "The states at the Fermi level are averaged over about 0.1 eV.", "A label such as In1 counts that element's sites, in the structure's order.", "Our list of phases has no other structure of this formula, so none was compared."], "structure": {"cell": {"a": 4.587, "b": 16.835, "c": 3.958}, "sites": [["In", "2a", 0, 0, 0], ["In", "4i", 0, 0.3622, 0], ["In", "4j", 0, 0.1846, 0.5], ["Ge", "2c", 0.5, 0, 0.5]], "relaxed_in": "r²SCAN", "before_relaxation": {"source": "a calculated one from the Alexandria database", "space_group": "Cmmm", "cell": {"a": 5.142, "b": 16.546, "c": 3.682}, "sites": [["In", "2a", 0, 0, 0], ["In", "4i", 0, 0.3575, 0], ["In", "4j", 0, 0.1825, 0.5], ["Ge", "2c", 0.5, 0, 0.5]]}}, "values": {"formation_energy_eV_per_atom": 0.102, "energy_above_hull_meV_per_atom": 118, "cohesive_energy_eV_per_atom": 2.54, "band_gap_eV": 0.0, "states_at_fermi_level_per_eV_per_atom": 0.44, "unenhanced_sommerfeld_coefficient_mJ_per_K2_per_mol_of_atoms": 1.04, "density_g_per_cm3": 7.03, "volume_Å3_per_atom": 25.47, "magnetic_order": "none", "dimensions_of_bonding": 3, "is_polar": false, "nearest_neighbours_Å": {"In–Ge": 3.03, "In–In": 3.13}, "neighbours": {"In1": "4 Ge at 3.03 Å and 8 In (4 at 3.26 and 4 at 3.68 Å)", "In2": "2 Ge at 3.05 Å and 8 In (4 at 3.13, 2 at 3.26 and 2 at 3.59 Å)", "In3": "10 In (6 at 3.13 to 3.18 and 4 at 3.59 to 3.68 Å)", "Ge": "8 In (4 at 3.03 and 4 at 3.05 Å) [cube]"}, "shortest_distances_of_other_pairs_Å": {"Ge–Ge": 3.96}, "lowest_mixture_of_other_formulas": [{"formula": "In", "space_group": "Cmce", "share_of_atoms": 0.833, "formation_energy_eV_per_atom": -0.019, "lies_below_the_elements_reference": true, "structure_is_by_analogy": true}, {"formula": "Ge", "share_of_atoms": 0.167}], "energy_above_that_mixture_meV_per_atom": 118}, "notes_on_the_results": {"notes": ["The formation energy is relative to tetragonal In and diamond Ge.", "No lower state came from starting with parallel or opposed spins."]}, "run_times": {"relaxation_and_ground_state": ["The learned potential PET-MAD, first guess at the structure, which DFT may not use (6 atoms): 20 s on 4 vCPUs (AMD EPYC).", "r²SCAN single point, 6 runs (6 atoms): from 8 s (280 k-points, light settings) to 15 s (280 k-points, spin-polarised, light settings) on 4 vCPUs (AMD EPYC), summing to 70 s.", "r²SCAN single point, 4 runs (12 atoms, spin-polarised, light settings): from 9 s (144 k-points) to 10 s (140 k-points) on 16 vCPUs (AMD EPYC), summing to 39 s.", "r²SCAN relaxation, 2 runs (6 atoms): 18 s (576 k-points, 6 steps) and 21 s (288 k-points, 13 steps) on 16 vCPUs (AMD EPYC).", "r²SCAN relaxation (6 atoms, 280 k-points, 8 steps): 29 s on 4 vCPUs (AMD EPYC).", "r²SCAN single point with band energies (6 atoms, 270 k-points, bands at 254 k-points): 6 s on 16 vCPUs (AMD EPYC).", "Together these used 30 vCPU-minutes."]}}